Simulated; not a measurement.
{"formula": "CeFe4P12", "space_group": "Im-3", "property": "effective masses", "method": {"name": "r²SCAN without spin–orbit coupling or phonons, as the bare bands' conductivity masses, averaged over each edge's carriers at 300 K", "program": "The DFT code and BoltzTraP2 26.3.1"}, "notes": ["The distance to the next band is the least at one k-point, among the states within 0.1 eV of the edge.", "Coordinates of k are in the reciprocal axes of the conventional cell.", "The remaining notes are on the crystal's structure and ground state.", "r²SCAN leaves the 4f electron of trivalent Ce at the Fermi level, which can make an insulator a metal. A partly filled 4f shell has several states in r²SCAN, and a calculation can end in one that is up to 0.1 eV per atom above the lowest."], "caution": "Some of these results are doubtful; see the notes after them.", "values": {"electron_mass_mₑ": 15, "electron_density_of_states_mass_mₑ": 28, "effective_density_of_conduction_states_at_300_K_per_cm3": 3.7e+21, "conduction_bottom_at": "near k = (0.46, 0, 0.32)", "distance_to_the_next_conduction_band_eV": 0.0, "hole_mass_mₑ": 0.85, "hole_density_of_states_mass_mₑ": 0.91, "effective_density_of_valence_states_at_300_K_per_cm3": 2.2e+19, "valence_top_at": "Γ", "distance_to_the_next_valence_band_eV": 0.04}, "structure": {"cell": {"a": 7.761}, "sites": [["Ce", "2a", 0, 0, 0], ["Fe", "8c", 0.25, 0.25, 0.25], ["P", "24g", 0, 0.151, 0.3513]], "relaxed_in": "r²SCAN", "starting_structure": "a calculated one from the Materials Project"}, "ground_state": {"method": "r²SCAN", "program": "dft", "energy_above_hull_meV_per_atom": 0, "magnetic_order": "none"}, "notes_on_the_results": {"notes": ["HSE06 puts the conduction bottom at H, so the electrons' masses may differ from these.", "The gap of these bands, 0.55 eV, is well under HSE06's with spin–orbit coupling, 1.10, so their edges may be other states than the real ones, or have other shapes.", "The conduction band may be cerium's 4f, which r²SCAN misplaces.", "The remaining notes are on the crystal's structure and ground state.", "At its size, the gap in r²SCAN is typically 20 to 40% too narrow, by our tests, and can be under half the real one."], "on_the_method": {"known_error": "We have no test on bands as narrow as its electrons', whose masses depend strongly on the functional, and whose real carriers often hop as small polarons."}}, "run_times": {"this_property": ["r²SCAN single point with band energies, 2 runs (17 atoms, 5×5×5 k-mesh): 10 s (bands at 1 k-point) and 20 s (bands at 18 k-points) on 4 vCPUs (AMD EPYC).", "r²SCAN single point with band energies, 4 runs (17 atoms, 5×5×5 k-mesh): from 7 s (bands at 60 k-points) to 23 s (bands at 320 k-points) on 16 vCPUs (AMD EPYC), summing to 64 s.", "BoltzTraP2, band interpolation and Boltzmann transport (17 atoms, 9 bands, 156 irreducible k-points): 8 s on 4 vCPUs (AMD EPYC).", "Together these used 20 vCPU-minutes."]}}